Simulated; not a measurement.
{"formula": "Co8Pt3", "space_group": "C2/m", "property": "plasma frequency and Fermi velocity", "method": {"name": "r²SCAN", "program": "The DFT code and BoltzTraP2 26.3.1", "known_error": "In our tests on 28 metals, its plasma frequencies missed the measured ones by 13% in the median and were mostly too high, most of all in the magnets Fe and FeSn, at 1.7 and 2.6 times the measured."}, "notes": ["BoltzTraP2 interpolated the bands from 10004 irreducible k-points. The sums over the Fermi surface are at 300 K, without spin–orbit coupling. The plasma frequency is Drude's, unscreened. All electrons are taken to have one mean free path λ, which isn't calculated. Correlations that make electrons heavier are left out.", "These are the figures of the magnetic order that is given, and can change much with that order.", "The remaining notes are on the crystal's structure and ground state.", "r²SCAN puts the magnetic metals Cr, Fe and Co too low in energy beside many of their compounds, so one that has been made can seem unstable, most of all where that element is among its competing phases.", "r²SCAN can give a metal moments that are too large, or that the real one lacks, and can choose the wrong order."], "values": {"plasma_frequency_eV": 5.33, "rms_fermi_velocity_1e5_m_per_s": 4.12, "resistivity_times_mean_free_path_1e-16_ohm_m2": 9.7, "lowest_plasma_frequency_eV": 5.04, "highest_plasma_frequency_eV": 5.61, "resistivity_times_mean_free_path_along_best_axis_1e-16_ohm_m2": 8.59, "resistivity_times_mean_free_path_along_worst_axis_1e-16_ohm_m2": 11.5, "spin_polarisation_of_current_percent": 51}, "structure": {"cell": {"a": 8.157, "b": 3.668, "c": 9.324, "beta": 105.6}, "sites": [["Co", "4i", 0.1828, 0, 0.2718], ["Co", "4i", 0.2728, 0, 0.9107], ["Co", "4i", 0.3563, 0, 0.5462], ["Co", "4i", 0.4542, 0, 0.1807], ["Pt", "2a", 0, 0, 0], ["Pt", "4i", 0.0915, 0, 0.6413]], "relaxed_in": "r²SCAN", "starting_structure": "a calculated one from the Alexandria database"}, "ground_state": {"method": "r²SCAN", "program": "dft", "energy_above_hull_meV_per_atom": 54, "magnetic_order": "ferromagnetic"}, "notes_on_the_results": {"notes": ["The plasma frequency is 5.61 eV along a, 5.31 along b and 5.04 normal to the ab plane, with a root mean square of 5.33.", "The resistivity times λ is 8.59 × 10⁻¹⁶ Ω m² along b, 9.46 at 2° from a and 11.5 at 2° from the normal to the ab plane, with a harmonic mean of 9.70.", "The mean plasma frequency is 4.63 eV for the majority spin and 2.64 eV for the minority spin, which add in squares. In these sums the two spins have 0.12 and 0.66 states per eV and atom, with root-mean-square velocities of 9.16 and 2.22 × 10⁵ m/s. With one relaxation time, the current's spin polarisation is 51%, in favour of the majority spin."]}, "run_times": {"this_property": ["r²SCAN single point with band energies, 51 runs (11 atoms, 720 k-points, spin-polarised): from 41 s (bands at 283 k-points) to 76 s (bands at 320 k-points) on 16 vCPUs (AMD EPYC), summing to 45 min.", "BoltzTraP2, band interpolation and Boltzmann transport, 3 runs (11 atoms): from 47 s (20 bands, 431 irreducible k-points) to 48 s (20 bands, 1,130 irreducible k-points) on 4 vCPUs (Intel Xeon), summing to 2.4 min.", "BoltzTraP2, band interpolation and Boltzmann transport, 2 runs (11 atoms, 20 bands): 2.6 min (3,596 irreducible k-points) and 6.0 min (10,004 irreducible k-points) on 32 vCPUs (AMD EPYC).", "Together these used 17 vCPU-hours."]}}